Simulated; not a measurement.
{"title": "On fluorinated monoclinic HfO₂(-111), with 18.3 F per nm², SiCl₄ hands one Cl to one Hf atom, and leaves with one of the surface's halogen atoms", "sort": "barrier of a ligand exchange", "process": "A model of a step in thermal atomic layer etching. Materials and reagents are varied systematically, so this pair needn't be a known or workable etch.", "equation": "F* + SiCl₄ → Cl* + SiFCl₃", "notation": "A star marks what is bound to the surface. Each gas is the one written molecule, though some would condense or form dimers, as those of Al and Ga do strongly.", "surface": "fluorinated monoclinic HfO₂(-111), with 18.3 F per nm². The reacting atom is one of the top Hf atoms, chosen for its bonds to F. It starts with 5 F and 3 O as neighbours, of which 1 F is terminal. Only paths that hand the ligand to that atom were searched.", "series": [{"series": "On fluorides and fluorinated surfaces, SiCl₄ hands one Cl to a metal atom, and leaves with one of the surface's halogen atoms", "what_changes": "the surface", "here": "fluorinated monoclinic HfO₂(-111), with 18.3 F per nm²"}, {"series": "On fluorinated monoclinic HfO₂(-111), with 18.3 F per nm², a reagent hands one Cl to one Hf atom, and leaves with one of the surface's halogen atoms", "what_changes": "the reagent", "here": "SiCl₄"}, {"series": "On fluorinated monoclinic HfO₂(-111), with 18.3 F per nm², MCl₄ hands one Cl to one Hf atom, and leaves with one of the surface's halogen atoms", "what_changes": "the central atom M", "here": "Si"}, {"series": "On fluorinated monoclinic HfO₂(-111), with 18.3 F per nm², a compound of Si hands one Cl to one Hf atom, and leaves with one of the surface's halogen atoms", "what_changes": "the ligands that stay", "here": "SiCl₄"}, {"series": "On fluorinated monoclinic HfO₂(-111), with 18.3 F per nm², SiCl₄ hands one Cl after another to one Hf atom", "what_changes": "the number that the atom has already", "here": 0}, {"series": "On fluorinated monoclinic HfO₂(-111), with 18.3 F per nm², SiL₄ hands one L to one Hf atom, and leaves with one of the surface's halogen atoms", "what_changes": "the ligand L", "here": "Cl"}], "method": {"slab": "The slab was cut from the bulk crystal, with 3 trilayers, of which the lowest is held. Some of the top layer's O were each exchanged for two F, at places that were sought with the learned potential PET-MAD and ranked in r²SCAN+rVV10. That layer is an oxyfluoride, with about a quarter of the F below the surface. Its back has the same ending, which is held too. For this record DFT relaxed all but the 48 held atoms of the slab's 132 (Hf₃₆O₄₈F₄₈), in a periodic cell of 11.87 by 12.09 Å at 114° (1.31 nm²) that is 27.5 Å high.", "dft": "Plane-wave PAW DFT, with a cutoff of 570 eV (around which the plane waves fade out), the Γ point alone, Gaussian smearing of 0.02 eV and a dipole correction. Each gas is one molecule in a box, at the same cutoff. Structures were converged on r²SCAN+rVV10's own forces, to 0.03 eV/Å unless a doubt says otherwise, by our optimiser, in which a learned potential only chooses the next point. Each energy is then a single point with a search for lower electronic states, magnetic ones included. The values in HSE06-D3(BJ), rev-vdW-DF2, RPBE and ωB97M-V are such single points on r²SCAN+rVV10's structures, and not those methods' own minima or saddles. RPBE has no dispersion term, so can put a state that dispersion binds, as it does a large adsorbed molecule, far too high.", "search": "Paths were searched with the potential PET-MAD (PET-MAD-S 1.6, learned from r²SCAN without spin), with D3(BJ) added. From 60 choices of reacting atoms it relaxed 209 poses with the bonds half made, tried to climb from 36 of them to saddles, and drove the bonds from 20 other starts, and found 34 paths, repeats included. The choices were of these sorts: Si goes to a terminal F of the same Hf atom; Si goes to a terminal F that isn't bonded to that Hf atom; Si goes to a bridging F of the same Hf atom; Si goes to a bridging F that isn't bonded to that Hf atom. 4 of the lowest paths were then tried in DFT. The record gives one that runs downhill from the gas if there is one, and otherwise the lowest, preferring those without side reactions. Each saddle has a negative curvature in DFT, and was followed down on both sides. A lower path, or another reaction altogether, may exist. Any barrier between the gas and the path's start wasn't searched for in DFT. Where a path's products lie above its saddle, it was ranked mostly by their energy in the potential. The potential also searched for deeper bound states, from about 30 starts in which the ligand had already passed. In r²SCAN+rVV10, none had a rise to the products over 0.1 eV above the path's largest.", "zero_point_terms": "They are harmonic, from the vibrations of 7 atoms at and around the reacting bonds, with all the others held.", "warnings": "The optimiser's points go through the program's interface for dynamics, which can warn of a trajectory's energy whenever the search jumps to an unrelated structure. A real change of electronic state at a given structure shows against its single point, and is then listed as a doubt."}, "known_errors": ["This sort missed our check against the temperatures at which chlorosilanes begin to exchange Cl for F on fluoride powders, which tests only an order. Over 14 cases, the path's highest point over the free reagent in r²SCAN+rVV10 put 16 of 22 like pairs (73%) in the measured order, where the mark was 75% and chance gives 50%. No other reagent or sort of surface was tested. Si(CH₃)₄, which doesn't react, lay above SiCl₄ on 5 of the 5 fluorides that have both values, where the mark was 5 of 6. No single step's measured barrier was found.", "A search with twice the effort and another seed led DFT to a highest saddle or a product over 0.1 eV lower in 8 of 28 repeated cases (by up to 1.19 eV), and to another sort of outcome in 3. On bare oxides alone, it found a lower one in 4 of 7. A finer k-mesh changed 14 cases' energies by 0.003 eV on average (0.4% of their mean size), and by at most 0.01.", "Molecules and crystals passed our check of the changes between like cases, against measured or tabulated enthalpies, which include the vibrations that these energies lack. r²SCAN+rVV10's mean errors, with their shares of the enthalpies' mean size, were 0.17 eV (5%) for 19 sublimations of halides, 0.10 eV (9%) for 13 gaseous dimers and adducts, 0.31 eV (33%) for 9 gas reactions that each exchange two to four F for Cl (half of it from InF₃ alone) and 0.33 eV (35%) for 4 reactions that form gaseous acetylacetonates. In the first two groups its values mostly lie above the enthalpies. On r²SCAN+rVV10's structures the four shares were 4, 8, 50 and 52% in HSE06-D3(BJ); 11, 10, 39 and 46% in rev-vdW-DF2; 43, 42, 41 and 53% in RPBE; 4, 5, 35 and 24% in ωB97M-V.", "Energies are electronic ones, extrapolated to no smearing, with no zero-point, thermal or entropy terms and no spin–orbit coupling. They hold for this slab and coverage, and the slab's size wasn't varied for this case."], "doubts": ["Some of these results are doubtful; see the notes after them."], "reacting_bonds": {"site_and_mechanism": "Si goes to a terminal F of the same Hf atom", "bonds_to_form": ["Cl135–Hf112", "Si133–F131"], "bonds_to_break": ["Si133–Cl135"], "bonds_free_to_break_or_stay": ["F131–Hf112"]}, "outcome": "One saddle was found on the path. The step's largest rise is from the adsorbed complex to the products apart.", "values": [{"quantity": "barrier", "definition": "The energy of the saddle less that of the adsorbed complex. The path itself starts 0.10 eV above the latter, and no barrier between those two was calculated.", "eV": {"r²SCAN+rVV10": 1.12, "HSE06-D3(BJ)": 1.17, "rev-vdW-DF2": 1.16, "RPBE": 1.64, "ωB97M-V": 1.1}, "agreement": "The slab's 4 methods with dispersion span 0.07 eV, or 6% of r²SCAN+rVV10's value.", "zero_point_term_to_add_eV": {"r²SCAN+rVV10": 0.01}}, {"quantity": "saddle's energy from the gas", "definition": "The energy of the saddle less that of the reactants apart. It's negative where the saddle lies below the gas's level.", "eV": {"r²SCAN+rVV10": 0.66, "HSE06-D3(BJ)": 0.59, "rev-vdW-DF2": 0.81, "RPBE": 1.97, "ωB97M-V": 0.6}, "agreement": "The slab's 4 methods with dispersion agree on the sign, and span 0.22 eV, or 33% of r²SCAN+rVV10's value. RPBE, without dispersion, has the same sign as r²SCAN+rVV10.", "zero_point_term_to_add_eV": {"r²SCAN+rVV10": 0.02}}, {"quantity": "reverse barrier", "definition": "The energy of the saddle less that of the path's end.", "eV": {"r²SCAN+rVV10": 0.83, "HSE06-D3(BJ)": 0.85, "rev-vdW-DF2": 0.73, "RPBE": 0.66, "ωB97M-V": 0.86}, "agreement": "The slab's 4 methods with dispersion span 0.13 eV, or 16% of r²SCAN+rVV10's value.", "zero_point_term_to_add_eV": {"r²SCAN+rVV10": -0.01}}, {"quantity": "largest rise", "definition": "Each method's own largest rise from one state to a later one, between the reactants and the products, among the states that it calculated. In r²SCAN+rVV10 it's from the adsorbed complex to the products apart.", "eV": {"r²SCAN+rVV10": 1.2, "HSE06-D3(BJ)": 1.24, "rev-vdW-DF2": 1.16, "RPBE": 1.97, "ωB97M-V": 1.2}, "agreement": "The slab's 4 methods with dispersion span 0.08 eV, or 7% of r²SCAN+rVV10's value.", "zero_point_term_to_add_eV": {"r²SCAN+rVV10": 0.0}}, {"quantity": "adsorption energy", "definition": "The energy of the adsorbed complex less that of the reactants apart. It's negative where the gas binds, before it reacts. Only places near the reacting sites were searched.", "eV": {"r²SCAN+rVV10": -0.46, "HSE06-D3(BJ)": -0.58, "rev-vdW-DF2": -0.35, "RPBE": 0.33, "ωB97M-V": -0.5}, "agreement": "The slab's 4 methods with dispersion agree on the sign, and span 0.23 eV, or 50% of r²SCAN+rVV10's value. RPBE, without dispersion, has the opposite sign to r²SCAN+rVV10.", "zero_point_term_to_add_eV": {"r²SCAN+rVV10": 0.01}}, {"quantity": "reaction energy", "definition": "The energy of the products apart less that of the reactants apart. It's negative where the step releases energy. The surface after was relaxed from this path's end, and may not be in its lowest form.", "eV": {"r²SCAN+rVV10": 0.75, "HSE06-D3(BJ)": 0.66, "rev-vdW-DF2": 0.78, "RPBE": 1.12, "ωB97M-V": 0.7}, "agreement": "The slab's 4 methods with dispersion agree on the sign, and span 0.12 eV, or 16% of r²SCAN+rVV10's value. RPBE, without dispersion, has the same sign as r²SCAN+rVV10.", "zero_point_term_to_add_eV": {"r²SCAN+rVV10": 0.01}}, {"quantity": "reaction energy before anything leaves", "definition": "The energy of the path's end less that of the reactants apart.", "eV": {"r²SCAN+rVV10": -0.16, "HSE06-D3(BJ)": -0.26, "rev-vdW-DF2": 0.08, "RPBE": 1.31, "ωB97M-V": -0.26}, "agreement": "The slab's 4 methods with dispersion disagree on the sign, and span 0.34 eV, at least twice the size of r²SCAN+rVV10's value. RPBE, without dispersion, has the opposite sign to r²SCAN+rVV10.", "zero_point_term_to_add_eV": {"r²SCAN+rVV10": 0.03}}, {"quantity": "desorption energy of what leaves", "definition": "The energy of the products apart less that of the path's end. It includes the surface's relaxation afterwards, and no barrier to it was searched for.", "eV": {"r²SCAN+rVV10": 0.91, "HSE06-D3(BJ)": 0.92, "rev-vdW-DF2": 0.69, "RPBE": -0.19, "ωB97M-V": 0.96}, "agreement": "The slab's 4 methods with dispersion agree on the sign, and span 0.27 eV, or 30% of r²SCAN+rVV10's value. RPBE, without dispersion, has the opposite sign to r²SCAN+rVV10.", "zero_point_term_to_add_eV": {"r²SCAN+rVV10": -0.02}}, {"quantity": "reaction energy once the surface has settled", "definition": "The same equation's energy, with the surface after in the lowest form that a separate search found for the ligand on that atom. It was relaxed by DFT, at a cutoff of 570 eV throughout, and no path to it was calculated. This record's doubts don't cover that form.", "eV": {"r²SCAN+rVV10": -0.12, "rev-vdW-DF2": -0.07, "RPBE": 0.1, "HSE06-D3(BJ)": -0.16, "ωB97M-V": -0.14}, "agreement": "The slab's 4 methods with dispersion agree on the sign, and span 0.09 eV, or 75% of r²SCAN+rVV10's value. RPBE, without dispersion, has the opposite sign to r²SCAN+rVV10."}], "rate_constants": {"about": "log₁₀ of rates in s⁻¹ over one saddle at one site, by harmonic transition-state theory. Each takes its method's energies, and r²SCAN+rVV10's quantum vibrations of the atoms that the zero-point terms cover, with those under 50 cm⁻¹ raised to that. The spread is that of the methods with dispersion. It isn't the whole error, since tunnelling, other paths, anharmonic motion and the other atoms' entropy are left out. None is given where a barrier is too low for the theory, or from a molecule that the method binds by under 3kT. They haven't been checked against measurements, and aren't rates of growth or etching.", "tables": [{"of": "From the gas over the saddle. It's for a free site and an ideal gas at 1 Torr, and holds while adsorbed molecules mostly desorb again. None is given where they would mostly fill the site.", "rates": [{"celsius": 150, "log10_per_second": {"r²SCAN+rVV10": -8.3, "HSE06-D3(BJ)": -7.5, "rev-vdW-DF2": -10.1, "RPBE": -23.9, "ωB97M-V": -7.6}, "spread_in_decades": 2.6}, {"celsius": 250, "log10_per_second": {"r²SCAN+rVV10": -6.7, "HSE06-D3(BJ)": -5.9, "rev-vdW-DF2": -8.1, "RPBE": -19.3, "ωB97M-V": -6.1}, "spread_in_decades": 2.2}, {"celsius": 350, "log10_per_second": {"r²SCAN+rVV10": -5.5, "HSE06-D3(BJ)": -4.9, "rev-vdW-DF2": -6.7, "RPBE": -16.1, "ωB97M-V": -5.0}, "spread_in_decades": 1.8}]}, {"of": "From the adsorbed complex over the saddle. The molecule can desorb instead, so this doesn't rank gases by how readily they react.", "rates": [{"celsius": 150, "log10_per_second": {"r²SCAN+rVV10": -2.3, "HSE06-D3(BJ)": -2.8, "rev-vdW-DF2": -2.7, "RPBE": null, "ωB97M-V": -2.0}, "spread_in_decades": 0.8}, {"celsius": 250, "log10_per_second": {"r²SCAN+rVV10": 0.3, "HSE06-D3(BJ)": -0.2, "rev-vdW-DF2": -0.1, "RPBE": null, "ωB97M-V": 0.5}, "spread_in_decades": 0.7}, {"celsius": 350, "log10_per_second": {"r²SCAN+rVV10": 2.0, "HSE06-D3(BJ)": 1.6, "rev-vdW-DF2": 1.7, "RPBE": null, "ωB97M-V": 2.2}, "spread_in_decades": 0.6}]}, {"of": "Backwards from the path's end over the saddle. The molecule can desorb instead, so this doesn't rank gases by how readily they react.", "rates": [{"celsius": 150, "log10_per_second": {"r²SCAN+rVV10": 2.4, "HSE06-D3(BJ)": 2.1, "rev-vdW-DF2": 3.6, "RPBE": null, "ωB97M-V": 2.0}, "spread_in_decades": 1.6}, {"celsius": 250, "log10_per_second": {"r²SCAN+rVV10": 4.3, "HSE06-D3(BJ)": 4.1, "rev-vdW-DF2": 5.2, "RPBE": null, "ωB97M-V": 4.0}, "spread_in_decades": 1.2}, {"celsius": 350, "log10_per_second": {"r²SCAN+rVV10": 5.6, "HSE06-D3(BJ)": 5.4, "rev-vdW-DF2": 6.3, "RPBE": null, "ωB97M-V": 5.3}, "spread_in_decades": 1.0}]}]}, "states": {"about": "All of these are r²SCAN+rVV10's, unless a key names another method. An atom's number is its place in the cell, and a bonded neighbour is any atom within about 1.3 times the sum of the covalent radii, which at a saddle can be a mere contact. Energies count from the surface before the step, with any arriving gas far away. An imaginary wavenumber is from DFT's curvature along a direction that the optimiser's model gave, so its size is a lower limit. A slab's gap and edges are those of the whole thin slab at its k-points, surface states and underside included, so they aren't the material's own. Where a molecule has no bound empty level, its LUMO is a state of its box. The dipole is the whole cell's, and is positive where its positive end is on top.", "in_order": [{"state": "the surface before the step", "is": "a minimum", "lengths_Å": {"F131–Hf112": 1.89}, "bonded_neighbours_Å": {"Hf112": "F131 1.89, F102 2.18, F119 2.21, F122 2.32, F116 2.42, O109 2.02, O89 2.15, O86 2.17", "F131": "Hf112 1.89"}, "bader_charges_e": {"Hf112": 2.82, "F131": -0.67}, "gap_eV": {"r²SCAN+rVV10": 5.26, "HSE06-D3(BJ)": 6.45}, "band_edges_from_the_vacuum_eV": {"r²SCAN+rVV10": {"highest_filled": -9.73, "lowest_empty": -4.48}, "HSE06-D3(BJ)": {"highest_filled": -10.62, "lowest_empty": -4.17}}, "dipole_e_Å": 0.02}, {"state": "the arriving gas", "is": "a molecule of SiCl₄", "lengths_Å": {"Si133–Cl135": 2.02}, "bonded_neighbours_Å": {"Si133": "Cl137 2.02, Cl134 2.02, Cl135 2.02, Cl136 2.02", "Cl135": "Si133 2.02"}, "bader_charges_e": {"Si133": 3.03, "Cl135": -0.76}, "homo_lumo_gap_eV": {"r²SCAN+rVV10": 7.08, "HSE06-D3(BJ)": 7.89}}, {"state": "the adsorbed complex", "is": "a minimum off the path, the lowest that was found with the gas whole, which may lie at another site", "energy_eV": -0.46, "lengths_Å": {"Si133–Cl135": 2.01, "Cl134–Hf104": 3.78, "Si133–F127": 3.26}, "bonded_neighbours_Å": {"Hf104": "O109 1.95, O83 1.98, O91 2.23, F125 2.02, F117 2.05, F94 2.14, F101 2.34", "F127": "Hf107 1.89", "Si133": "Cl135 2.01, Cl137 2.02, Cl136 2.02, Cl134 2.04", "Cl134": "Si133 2.04", "Cl135": "Si133 2.01"}, "bader_charges_e": {"Hf104": 2.78, "F127": -0.69, "Si133": 3.03, "Cl134": -0.75, "Cl135": -0.74, "sum over the atoms from the gas": 0.04}, "gap_eV": {"r²SCAN+rVV10": 4.18, "HSE06-D3(BJ)": 5.15}, "dipole_e_Å": 0.12}, {"state": "the path's start", "is": "a minimum", "energy_eV": -0.36, "lengths_Å": {"Cl135–Hf112": 4.05, "Si133–F131": 3.43, "Si133–Cl135": 2.04, "F131–Hf112": 1.89}}, {"state": "the saddle", "is": "a saddle", "energy_eV": 0.66, "lengths_Å": {"Cl135–Hf112": 2.7, "Si133–F131": 1.76, "Si133–Cl135": 2.38, "F131–Hf112": 2.15}, "angles_deg": {"Si133–Cl135–Hf112": 87, "F131–Hf112–Cl135": 62, "Cl135–Si133–F131": 75, "Hf112–F131–Si133": 128}, "imaginary_wavenumber_per_cm": 46, "bonded_neighbours_Å": {"Hf112": "O109 2.00, O86 2.18, O89 2.18, F119 2.14, F131 2.15, F102 2.21, F122 2.26, F116 2.48, Cl135 2.70", "F131": "Si133 1.76, Hf112 2.15", "Si133": "F131 1.76, Cl137 2.02, Cl134 2.05, Cl136 2.09, Cl135 2.38", "Cl135": "Si133 2.38, Hf112 2.70"}, "bader_charges_e": {"Hf112": 2.81, "F131": -0.84, "Si133": 3.04, "Cl135": -0.65}, "gap_eV": {"r²SCAN+rVV10": 3.45, "HSE06-D3(BJ)": 4.44}, "dipole_e_Å": -0.06}, {"state": "the path's end", "is": "a minimum", "energy_eV": -0.16, "lengths_Å": {"Cl135–Hf112": 2.71, "Si133–F131": 1.64, "Si133–Cl135": 3.54, "F131–Hf112": 2.31}, "bonded_neighbours_Å": {"Hf112": "O109 2.03, O86 2.09, O89 2.10, F119 2.18, F122 2.20, F102 2.24, F131 2.31, F116 2.55, Cl135 2.71", "F131": "Si133 1.64, Hf112 2.31", "Si133": "F131 1.64, Cl136 1.99, Cl137 2.00, Cl134 2.00", "Cl135": "Hf104 2.61, Hf112 2.71"}, "bader_charges_e": {"Hf112": 2.8, "F131": -0.86, "Si133": 3.13, "Cl135": -0.64}, "gap_eV": {"r²SCAN+rVV10": 4.59, "HSE06-D3(BJ)": 5.64}, "dipole_e_Å": 0.54, "other_bonds_since_the_reactants": "Hf104–Cl135 formed, and Hf108–F126 parted"}, {"state": "the surface after the step", "is": "a minimum", "lengths_Å": {"Cl135–Hf112": 2.61}, "bonded_neighbours_Å": {"Hf112": "O109 2.02, O86 2.06, O89 2.07, F119 2.19, F122 2.24, F102 2.24, F116 2.46, Cl135 2.61", "Cl135": "Hf112 2.61, Hf104 2.70"}, "bader_charges_e": {"Hf112": 2.77, "Cl135": -0.63}, "gap_eV": {"r²SCAN+rVV10": 4.6, "HSE06-D3(BJ)": 5.67}, "band_edges_from_the_vacuum_eV": {"r²SCAN+rVV10": {"highest_filled": -9.01, "lowest_empty": -4.41}, "HSE06-D3(BJ)": {"highest_filled": -9.74, "lowest_empty": -4.07}}, "dipole_e_Å": 0.12, "other_bonds_since_the_reactants": "Hf104–Cl135 formed, and Hf108–F126 parted"}, {"state": "the leaving gas", "is": "a molecule of SiCl₃F", "lengths_Å": {"Si133–F131": 1.57}, "bonded_neighbours_Å": {"F131": "Si133 1.57", "Si133": "F131 1.57, Cl134 2.01, Cl137 2.01, Cl136 2.01"}, "bader_charges_e": {"F131": -0.86, "Si133": 3.14}, "homo_lumo_gap_eV": {"r²SCAN+rVV10": 7.46, "HSE06-D3(BJ)": 8.19}}]}, "structures": {"about": "Positions in Å of the reacting groups and the atoms that hold them, with the vacuum along +z. The minima and saddles are r²SCAN+rVV10's. The slab is periodic in its plane, so two bonded atoms may be printed a cell apart.", "the path's start": "Hf104 -1.82 -0.40 14.57; Hf112 -1.41 3.30 15.03; F131 -1.09 3.85 16.81; Si133 -2.07 2.26 19.68; Cl134 -2.55 1.29 21.39; Cl135 -1.61 0.88 18.27; Cl136 -3.64 3.37 19.08; Cl137 -0.46 3.44 20.01", "the saddle": "Hf104 -1.84 -0.41 14.56; Hf112 -1.41 3.25 15.12; F131 -0.88 4.40 16.85; Si133 -1.49 4.23 18.49; Cl134 -3.18 3.77 19.56; Cl135 -1.68 2.07 17.53; Cl136 -1.82 6.30 18.44; Cl137 0.20 3.92 19.54", "the path's end": "Hf104 -1.86 -0.31 14.70; Hf112 -1.46 3.18 14.98; F131 -1.00 4.13 17.03; Si133 -0.62 4.08 18.62; Cl134 -2.31 3.48 19.51; Cl135 -1.57 1.19 16.81; Cl136 -0.12 5.93 19.17; Cl137 0.89 2.79 18.86"}, "notes_on_the_results": {"doubts": ["By the surface after the step, Hf108–F126 parted too. The equation doesn't show that, and the energies include it.", "This path leaves the surface 0.87 eV above its lowest form, so its reaction energy, and any rise to its products, overstate what the exchange has to cost."]}, "run_times": ["search for a molecule's low forms with the learned potential OrbMol-v2, 2 runs (5 atoms): 13 to 18 s each on 8 vCPUs (AMD EPYC).", "search for the step's paths with the learned potential PET-MAD and D3(BJ) (137 atoms): 5,006 s on 16 vCPUs (Intel Xeon).", "r²SCAN+rVV10 relaxation, with the learned potential PET-MAD choosing the steps, 12 runs (132 to 137 atoms): 49 to 644 s each on 16 vCPUs (AMD EPYC, Intel Xeon).", "r²SCAN+rVV10 single point, with a search for lower electronic states, 15 runs (132 to 137 atoms): 105 to 476 s each on 16 vCPUs (AMD EPYC, Intel Xeon).", "r²SCAN+rVV10 relaxation of a molecule in the DFT code, with the learned potential PET-MAD choosing the steps, 3 runs (5 atoms): 16 to 46 s each on 8 vCPUs (AMD EPYC, Intel Xeon).", "r²SCAN+rVV10 single point of a molecule in the DFT code, with a search for lower electronic states, 5 runs (5 atoms): 22 to 53 s each on 8 vCPUs (AMD EPYC, Intel Xeon).", "r²SCAN+rVV10 search for saddles and their ends in the DFT code, with the learned potential PET-MAD choosing the steps (137 atoms): 1,626 s on 16 vCPUs (Intel Xeon).", "rev-vdW-DF2 single point of a molecule in the DFT code, with a search for lower electronic states, 4 runs (5 atoms): 15 to 26 s each on 8 vCPUs (AMD EPYC).", "RPBE single point of a molecule in the DFT code, with a search for lower electronic states, 4 runs (5 atoms): 8 to 12 s each on 8 vCPUs (AMD EPYC).", "HSE06-D3(BJ) single point of a molecule in the DFT code, with a search for lower electronic states, 4 runs (5 atoms): 16 to 29 s each on 8 vCPUs (AMD EPYC).", "ωB97M-V single point of a molecule in the DFT code, with a search for lower electronic states, 4 runs (5 atoms): 55 to 99 s each on 8 vCPUs (AMD EPYC).", "rev-vdW-DF2 single point, with a search for lower electronic states, 3 runs (132 atoms): 56 to 74 s each on 16 vCPUs (AMD EPYC).", "RPBE single point, with a search for lower electronic states, 3 runs (132 atoms): 46 to 64 s each on 16 vCPUs (AMD EPYC).", "HSE06-D3(BJ) single point, with a search for lower electronic states, 2 runs (132 atoms): 24 to 28 s each on one H200.", "ωB97M-V single point, with a search for lower electronic states, 2 runs (132 atoms): 51 to 54 s each on one H200.", "rev-vdW-DF2 single points on 4 structures in the DFT code, with a search for lower electronic states (137 atoms): 434 s on 16 vCPUs (AMD EPYC).", "RPBE single points on 4 structures in the DFT code, with a search for lower electronic states (137 atoms): 348 s on 16 vCPUs (AMD EPYC).", "HSE06-D3(BJ) single points on 4 structures in the DFT code, with a search for lower electronic states (137 atoms): 94 s on one H200.", "ωB97M-V single points on 4 structures in the DFT code, with a search for lower electronic states (137 atoms): 224 s on one H200.", "r²SCAN+rVV10 force constants by finite differences in the DFT code, 5 runs (132 to 137 atoms): 221 to 856 s each on 16 vCPUs (AMD EPYC, Intel Xeon).", "r²SCAN+rVV10 force constants by finite differences in the DFT code, 2 runs (5 atoms): 74 to 100 s each on 8 vCPUs (AMD EPYC).", "search for bound states with the learned potential PET-MAD and D3(BJ) (137 atoms): 361 s on 16 vCPUs (AMD EPYC).", "search for low forms with the learned potential PET-MAD and D3(BJ) (132 atoms): 1,632 s on 16 vCPUs (AMD EPYC).", "HSE06-D3(BJ) single point, with a search for lower electronic states (132 atoms): 23 s on one H100.", "ωB97M-V single point, with a search for lower electronic states (132 atoms): 61 s on one H100.", "r²SCAN+rVV10 relaxation of a molecule in the DFT code, with the learned potential OrbMol-v2 choosing the steps, 2 runs (5 atoms): 16 to 17 s each on 16 vCPUs (AMD EPYC)."]}